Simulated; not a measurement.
{"formula": "Y4Ta2Sn3C3", "space_group": "C2/c", "property": "orbital make-up of the electronic states", "method": {"name": "r²SCAN, with Löwdin's projections of the states", "program": "our DFT code", "known_error": "In our tests on 61 crystals, our DFT code and VASP agreed within 0.05 eV on a centre and 1 point on a share nine times in ten, but another choice of orbitals often changes a share by 10 to 60% of itself, and typically moves a centre by 0.1 eV, or by 0.3 for an early metal's d and 0.7 for a metal's p."}, "notes": ["Our DFT code projects the states on free atoms' orbitals, made orthogonal by Löwdin's method, and our own script averages over energy, so counts and shares are approximate.", "A shell's centre is the mean energy of the middle 80% of its filled states, over all its element's atoms, and its marks are the means around their 10% and 90% points. Its count includes its share of the bonds, so a formally empty shell has one too.", "Energies are from the Fermi level, and states are counted down to −17 eV. A shell may have gaps between its marks, so its centre is a mean and needn't be a level. Weight in a distant band can pull a mark far out, and the centre too.", "Densities of states are of both spins, and are converged to about 5%, except beside narrow peaks and in dips. Those at the Fermi level are averaged over about 0.1 eV, so beside a steep edge they take in its tail.", "The rest of the states lies in shells that aren't named, such as most elements' outer s, or in no orbital, as between the atoms. Most metals' empty p shells aren't projected on, so their neighbours' counts and shares take in part of that weight.", "The d shell of Y is wide enough to take in part of the neighbours' states, so its weight in the filled states and at the Fermi level can be too high.", "These states are calculated without spin–orbit coupling, which would split Sn 5p and Ta 5d."], "structure": {"cell": {"a": 10.464, "b": 6.099, "c": 15.086, "beta": 104.02}, "sites": [["Y", "8f", 0.1159, 0.0728, 0.0937], ["Y", "8f", 0.2118, 0.0899, 0.4062], ["Ta", "8f", 0.0634, 0.4118, 0.9277], ["Sn", "4e", 0, 0.8616, 0.25], ["Sn", "8f", 0.1414, 0.4425, 0.2465], ["C", "4c", 0.25, 0.25, 0], ["C", "8f", 0.0732, 0.2803, 0.5002]], "relaxed_in": "r²SCAN", "starting_structure": "a calculated one from the Open Quantum Materials Database"}, "values": {"filled_shells": {"Y 4d": {"electrons_per_atom": 2.1, "centre_eV": null, "lower_mark_eV": null, "upper_mark_eV": -0.5}, "Ta 5d": {"electrons_per_atom": 3.7, "centre_eV": null, "lower_mark_eV": null, "upper_mark_eV": -0.7}, "Sn 5s": {"electrons_per_atom": 1.4, "centre_eV": -7.55, "lower_mark_eV": -9.9, "upper_mark_eV": -3.8}, "Sn 5p": {"electrons_per_atom": 2.8, "centre_eV": -2.76, "lower_mark_eV": null, "upper_mark_eV": -1.0}, "C 2p": {"electrons_per_atom": 3.3, "centre_eV": -3.17, "lower_mark_eV": -4.5, "upper_mark_eV": -1.9}}, "states_at_the_fermi_level_per_eV_per_atom": 0.34, "mean_states_per_eV_per_atom_in_ranges_from_the_fermi_level": {"−1.5 to 0 eV": 0.33, "−0.3 to 0 eV": 0.33, "0 to 0.3 eV": 0.34, "0 to 1.5 eV": 0.43}, "shares_at_the_fermi_level_percent": {"Y 4d": 44, "Ta 5d": 32, "Sn 5p": 12, "C 2p": 7, "Sn 5s": 1, "the rest": 4}, "states_at_the_fermi_level_per_eV_per_atom_of_its_element": {"Y 4d": 0.44, "Ta 5d": 0.65, "Sn 5s": 0.016, "Sn 5p": 0.16, "C 2p": 0.09}}, "ground_state": {"method": "r²SCAN", "program": "our DFT code", "energy_above_hull_meV_per_atom": 106, "magnetic_order": "none"}, "notes_on_the_results": {"notes": ["Part of Y 4d lies far down, among the s bands, which pull its lower mark down to −8.4 eV, and can pull its centre too, which comes out at −2.77 eV, so neither is given as a value.", "Part of Ta 5d lies far down, among the s bands, which pull its lower mark down to −7.6 eV, and can pull its centre too, which comes out at −3.00 eV, so neither is given as a value.", "Part of Sn 5p lies far down, among the s bands, which pull its lower mark down to −6.6 eV, so that isn't given as a value.", "Within 1.5 eV of the Fermi level the density of states, per eV and atom and averaged over about 0.1 eV, is highest (0.53) at +1.35 eV. Within 1.5 eV of the Fermi level it is lowest (0.23) at −1.30 eV."]}, "run_times": {"this_property": ["Our DFT code, r²SCAN single point with density of states (24 atoms, 7×7×7 k-mesh, 13×13×13 k-mesh for the density of states): 9.3 min on 16 vCPUs (Intel Xeon)."]}}